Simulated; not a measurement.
{"formula": "Y2NiIrZn", "space_group": "Imm2", "property": "relaxed structure and formation energy", "method": {"name": "r²SCAN", "program": "dft", "known_error": "On alloys and other crystals with few anions or none in our tests, it missed measured formation enthalpies by 0.05 eV per atom and volumes by 1.5% on average. Its competing phases and elements may have used any of our builds. Put on one zero, their energies agreed within 0.13 meV per atom in nine of ten, but about one magnetic run in fifty ended in another state."}, "notes": ["A learned potential took the relaxation's first steps, and DFT finished it. No distortion of lower symmetry was looked for, except any that an order of spins or orbitals brings, so the crystal may be unstable against one.", "The values with spin–orbit coupling rest on a further run, with no atom moved. All the others leave it out.", "The hull is built from a list of measured and predicted phases of these elements, in the same method. Most of those were relaxed by a learned potential and then loosely by DFT, which in a few left the potential's cell as it was.", "In our tests the cohesive energies of 22 transition metals missed by 0.4 eV per atom on average, and a compound carries its elements' errors in proportion.", "The states at the Fermi level are averaged over about 0.1 eV.", "The formation energy is relative to hcp Y (ferromagnetic in r²SCAN, unlike the real metal; the moments lower that metal by about 40 meV per Y atom), ferromagnetic fcc Ni, fcc Ir and hcp Zn.", "Our list of phases has no other structure of this formula, so none was compared."], "structure": {"cell": {"a": 4.163, "b": 8.258, "c": 5.575}, "sites": [["Y", "4d", 0, 0.2976, 0], ["Ni", "2a", 0, 0, 0.2537], ["Ir", "2a", 0, 0, 0.7155], ["Zn", "2b", 0, 0.5, 0.5033]], "relaxed_in": "r²SCAN", "before_relaxation": {"source": "a calculated one from the Open Quantum Materials Database", "space_group": "Imm2", "cell": {"a": 4.18, "b": 8.266, "c": 5.62}, "sites": [["Y", "4d", 0, 0.2974, 0], ["Ni", "2a", 0, 0, 0.2569], ["Ir", "2a", 0, 0, 0.7164], ["Zn", "2b", 0, 0.5, 0.5043]]}}, "values": {"formation_energy_eV_per_atom": -0.653, "energy_above_hull_meV_per_atom": 0, "cohesive_energy_eV_per_atom": 4.95, "band_gap_eV": 0.0, "states_at_fermi_level_per_eV_per_atom": 0.55, "unenhanced_sommerfeld_coefficient_mJ_per_K2_per_mol_of_atoms": 1.3, "density_g_per_cm3": 8.56, "volume_Å3_per_atom": 19.17, "magnetic_order": "none", "formation_energy_with_spin_orbit_eV_per_atom": -0.647, "band_gap_with_spin_orbit_eV": 0.0, "states_at_fermi_level_with_spin_orbit_per_eV_per_atom": 0.52, "dimensions_of_bonding": 3, "is_polar": true, "nearest_neighbours_Å": {"Ni–Zn": 2.51, "Ni–Ir": 2.57, "Y–Ni": 2.84}, "neighbours": {"Y": "3 Ni (1 at 2.84 and 2 at 3.00 Å), 3 Ir at 2.93 Å, 4 Zn (2 at 3.22, 1 at 3.23 and 1 at 3.27 Å) and 5 Y (1 at 3.34 and 4 at 3.57 Å)", "Ni": "2 Zn at 2.51 Å, 2 Ir at 2.57 and 3.00 Å and 6 Y (2 at 2.84 and 4 at 3.00 Å)", "Ir": "2 Ni at 2.57 and 3.00 Å, 2 Zn at 2.63 Å and 6 Y at 2.93 Å", "Zn": "2 Ni at 2.51 Å, 2 Ir at 2.63 Å and 8 Y (4 at 3.22, 2 at 3.23 and 2 at 3.27 Å) [icosahedron]"}, "lowest_mixture_of_other_formulas": [{"formula": "Y3Ni6Zn2", "space_group": "Im-3m", "share_of_atoms": 0.367, "formation_energy_eV_per_atom": -0.42, "structure_is_from": "Alexandria"}, {"formula": "Y2Ir2Zn", "space_group": "Immm", "share_of_atoms": 0.273, "formation_energy_eV_per_atom": -0.843, "structure_is_from": "OQMD"}, {"formula": "Y5Ir3", "space_group": "P4/ncc", "share_of_atoms": 0.242, "formation_energy_eV_per_atom": -0.832, "structure_is_from": "the Materials Project"}, {"formula": "YZn2", "space_group": "Imma", "share_of_atoms": 0.118, "formation_energy_eV_per_atom": -0.453, "structure_is_by_analogy": true}], "energy_above_that_mixture_meV_per_atom": -14}, "notes_on_the_results": {"notes": ["The relaxed crystal is itself among the listed phases, one from OQMD.", "No lower state came from starting with parallel or opposed spins."]}, "run_times": {"relaxation_and_ground_state": ["The learned potential PET-OMat, first guess at the structure, which DFT may not use (5 atoms): 11 s on 4 vCPUs (Intel Xeon).", "r²SCAN single point, 8 runs: from 8 s (5 atoms, 96 k-points, spin-polarised) to 36 s (10 atoms, 216 k-points, spin-polarised, light settings) on 4 vCPUs (AMD EPYC), summing to 2.3 min.", "r²SCAN single point, 3 runs (10 atoms, spin-polarised, light settings): from 16 s (216 k-points) to 21 s (288 k-points) on 16 vCPUs (AMD EPYC), summing to 58 s.", "r²SCAN relaxation (5 atoms, 576 k-points, 6 steps): 12 s on 16 vCPUs (AMD EPYC).", "r²SCAN single point with band energies (5 atoms, 576 k-points, bands at 331 k-points): 20 s on 4 vCPUs (AMD EPYC).", "r²SCAN single point with density of states (5 atoms, 288 k-points, 2,304-point k-mesh for the density of states): 19 s on 4 vCPUs (AMD EPYC).", "r²SCAN+SOC single point with density of states (5 atoms, 288 k-points, 2,304-point k-mesh for the density of states): 23 s on 16 vCPUs (AMD EPYC).", "Together these used 37 vCPU-minutes."]}}